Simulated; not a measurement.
{"formula": "Mg2Ti", "space_group": "P-3m1", "property": "magnetic ordering temperature, exchange couplings and magnons", "method": {"name": "r²SCAN linear response, with a classical Monte Carlo", "program": "The DFT code and UppASD 6.0.2"}, "notes": ["The spins are turned slightly, with all the electrons free to relax, and the energy is mapped on E = −Σ J e·e over pairs of unit vectors, so a positive J favours parallel spins.", "The Curie–Weiss temperature is much rougher than an ordering temperature, and can have the wrong sign where couplings compete.", "A coupling's neighbours are the number of such pairs that an atom of its first site has, on average."], "caution": "Some of these results are doubtful; see the notes after them.", "values": {"neel_temperature_K": 38, "mean_field_temperature_K": 77, "curie_weiss_temperature_K": -325, "model_keeps_the_order": true, "magnon_bandwidth_meV": 130, "mean_spins_with_what_they_induce_μB": {"Ti": 0.43}, "chief_couplings": [{"pair": "Ti–Ti", "distance_Å": 2.79, "neighbours": 3, "spins": "opposed", "J_meV": -8.6}, {"pair": "Ti–Ti", "distance_Å": 3.07, "neighbours": 6, "spins": "parallel", "J_meV": -5.2}, {"pair": "Ti–Ti", "distance_Å": 4.15, "neighbours": 3, "spins": "opposed", "J_meV": -2.5}, {"pair": "Ti–Ti", "distance_Å": 5.16, "neighbours": 6, "spins": "opposed", "J_meV": -2.2}, {"pair": "Ti–Ti", "distance_Å": 6.75, "neighbours": 6, "spins": "opposed", "J_meV": -0.26}, {"pair": "Ti–Ti", "distance_Å": 13.66, "neighbours": 6, "spins": "opposed", "J_meV": -0.22}]}, "structure": {"cell": {"a": 3.071, "c": 14.984}, "sites": [["Mg", "2d", "1/3", "2/3", 0.0869], ["Mg", "2d", "1/3", "2/3", 0.739], ["Ti", "2d", "1/3", "2/3", 0.4281]], "relaxed_in": "r²SCAN", "starting_structure": "a calculated one from the Open Quantum Materials Database"}, "ground_state": {"method": "r²SCAN", "program": "dft", "energy_above_hull_meV_per_atom": 55, "magnetic_order": "antiferromagnetic", "kind_of_order_is_decided_in_this_method": false}, "notes_on_the_results": {"notes": ["The state that began with all its spins parallel has lost its moments, and lies 1.0 meV per spin above this order in r²SCAN, which is far less than parallel spins do in the model. So its spins don't follow the model, and none of these values can be relied on.", "In this calculation it is a metal.", "All of one atom's couplings add up to: Ti +19.8 meV. In such a sum each counts as positive where it favours this order. The model fades them out between 12 and 24 Å, and each sum is of the faded ones, though the chief couplings are given whole. In the model, parallel spins lie 52 meV per spin above this order, with the structure held.", "In the model this order is stable against every small turn, so no spiral, canting or other order lies lower.", "Moments this small change their size as they turn, which the model leaves out, so the temperatures may be wrong by a factor of two or more. Couplings that oppose this order cancel 65% of those that favour it. The Monte Carlo's figure is sensitive to errors in that share.", "The magnons are from linear spin-wave theory without anisotropy, and long waves travel at 120 km/s in the fastest direction and 72 in the slowest. But the long waves depend too much on distant couplings for that to be given as a value. The higher magnons would be broadened by the electrons' spin flips. The model holds these small moments at a fixed size, so its magnons may be far off.", "The response is on a k-mesh of 972 points, with a smearing of 0.1 eV.", "A metal's distant couplings converge slowly. In our test on 142 metals of up to 16 atoms, by the force theorem, a k-mesh 1.5 times as fine, with the couplings faded out by 36 Å, changed the mean-field temperature by a median 1%. It changed those stiffnesses and magnon speeds that we would give as values by a median 3%, and one in ten by over 14%, and it reversed the order's stability against small turns in 9 of the metals.", "The remaining notes are on the crystal's structure and ground state.", "Learned potentials relaxed some other structures of this formula and put them higher, and DFT didn't calculate them, so one may still be lower.", "The magnetic order is undecided, since the lowest states are too close to rank with confidence. Only some starts reach its moments, and DFT often gives such a metal moments that the real one lacks, so this one's may not be real."]}, "run_times": {"this_property": ["r²SCAN single point (6 atoms, 144 k-points, spin-polarised, light settings): 8 s on 4 vCPUs (AMD EPYC).", "r²SCAN single point with exchange couplings (6 atoms, 972 k-points, spin-polarised): 10 min on 8 vCPUs (Intel Xeon).", "UppASD, classical Heisenberg Monte Carlo temperature scan with the model's ground state and spin waves (2 spins and 983 couplings per cell, supercells of some thousands of spins): 7.1 min on 2 vCPUs (Intel Xeon).", "Together these used 98 vCPU-minutes."]}}